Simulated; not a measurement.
{"formula": "ZnTeO3", "space_group": "Pnma", "property": "effective masses", "method": {"name": "r²SCAN without spin–orbit coupling or phonons, as the bare bands' conductivity masses, averaged over each edge's carriers at 300 K", "program": "The DFT code and BoltzTraP2 26.3.1", "known_error": "In our tests against HSE06 with spin–orbit coupling, r²SCAN's mean masses were 8% off for the electrons of 12 semiconductors and 13% off for the holes of nine, which were mostly too light."}, "notes": ["A carrier's mass is the harmonic mean over directions.", "The distance to the next band is the least at one k-point, among the states within 0.1 eV of the edge.", "Spin–orbit coupling on its heavy atoms can change the masses markedly.", "Coordinates of k are in the reciprocal axes of the conventional cell.", "The remaining notes are on the crystal's structure and ground state.", "The gap in r²SCAN is typically 20 to 30% too narrow, by our tests."], "caution": "Some of these results are doubtful; see the notes after them.", "structure": {"cell": {"a": 5.96, "b": 8.006, "c": 5.821}, "sites": [["Zn", "4a", 0, 0, 0], ["Te", "4c", 0.1195, 0.25, 0.4498], ["O", "4c", 0.4127, 0.25, 0.5773], ["O", "8d", 0.2068, 0.067, 0.2644]], "relaxed_in": "r²SCAN", "starting_structure": "a calculated one from the Alexandria database"}, "values": {"electron_mass_mₑ": 1.1, "electron_masses_by_direction_mₑ": {"along a": 0.98, "along b": 1.1, "along c": 1.2}, "electron_density_of_states_mass_mₑ": 2.5, "effective_density_of_conduction_states_at_300_K_per_cm3": 9.9e+19, "conduction_bottom_at": "zone-boundary point k = (0, 0.5, 0.5)", "distance_to_the_next_conduction_band_eV": 0.0, "hole_mass_mₑ": 1.3, "hole_masses_by_direction_mₑ": {"along b": 0.63, "along a": 2.5, "along c": 2.6}, "hole_density_of_states_mass_mₑ": 1.5, "effective_density_of_valence_states_at_300_K_per_cm3": 4.6e+19, "valence_top_at": "Γ", "distance_to_the_next_valence_band_eV": 0.23}, "ground_state": {"method": "r²SCAN", "program": "dft", "energy_above_hull_meV_per_atom": 78, "magnetic_order": "none"}, "notes_on_the_results": {"notes": ["Two bands meet at the conduction bottom, to within 5 meV.", "HSE06 puts the valence top at zone-boundary point k = (0, 0.5, 0.5), so the holes' masses may differ from these.", "The remaining notes are on the crystal's structure and ground state.", "Another structure of this formula, a measured one (COD 1528556) in space group Pbca, lies 78 meV per atom below the crystal."]}, "run_times": {"this_property": ["r²SCAN single point with band energies, 6 runs (20 atoms, 36 k-points): from 10 s (bands at 45 k-points) to 33 s (bands at 320 k-points) on 16 vCPUs, summing to 2.0 min.", "r²SCAN single point with band energies (20 atoms, 36 k-points, bands at 1 k-point): 6 s on 4 vCPUs (AMD EPYC).", "BoltzTraP2, band interpolation and Boltzmann transport (20 atoms, 6 bands, 678 irreducible k-points): 21 s on 4 vCPUs (AMD EPYC).", "Together these used 35 vCPU-minutes."]}}